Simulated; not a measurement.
{"formula": "ScAgAu4", "space_group": "C2/m", "property": "band gap", "method": {"name": "HSE06, without phonons or spin–orbit coupling", "program": "dft", "known_error": "In our tests HSE06 closed several narrow gaps, of up to 0.3 eV, and an optical one of 0.75 eV. A zero can also be false where the real crystal has a lower symmetry."}, "structure": {"cell": {"a": 9.338, "b": 3.778, "c": 6.531, "beta": 109.84}, "sites": [["Sc", "2a", 0, 0, 0], ["Ag", "2c", 0, 0, 0.5], ["Au", "4i", 0.3351, 0, 0.1663], ["Au", "4i", 0.3379, 0, 0.6707]], "relaxed_in": "r²SCAN", "starting_structure": "a calculated one from the Alexandria database"}, "values": {"band_gap_eV": 0.0, "band_gap_with_spin_orbit_eV": null}, "ground_state": {"method": "r²SCAN", "program": "dft", "energy_above_hull_meV_per_atom": 71, "band_gap_eV": 0.0, "band_gap_with_spin_orbit_eV": 0.0, "magnetic_order": "none"}, "notes_on_the_results": {"notes": ["HSE06 with spin–orbit coupling wasn't run, since so plain a metal would have no gap with it either."]}, "run_times": {"this_property": ["HSE06 single point with band energies (6 atoms, 144 k-points, bands at 9 k-points): 12 s on 16 vCPUs (AMD EPYC)."]}}